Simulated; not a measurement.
{"formula": "C2H5CdN3O5S", "space_group": "P-1", "property": "surface energy and band edges", "of": {"face": "(0 1 1)", "termination": "H, with N at 0.59 Å, C at 0.76 Å, half a plane of C at 1.83 Å, HN at 2.05 Å, H at 2.55 Å, N at 2.74 Å, O at 3.51 Å and O at 3.73 Å beneath it as cut"}, "method": {"name": "r²SCAN+rVV10 on a slab", "program": "dft"}, "notes": ["The cut isn't flat, but goes round some atoms.", "The cut breaks 3.4 Cd–N (2.27 Å) bonds per nm², for the two new faces together.", "The slab is bare and stoichiometric. A learned potential (PET-OMat) chose its cut and starting positions, from which r²SCAN+rVV10 relaxed it, with its middle held.", "The remaining notes are on the crystal's structure and ground state.", "The gap in r²SCAN+rVV10 is typically 20 to 30% too narrow, by our tests."], "caution": "Some of these results are doubtful; see the notes after them.", "values": {"surface_energy_J_per_m2": null, "ionisation_energy_eV": null, "electron_affinity_eV": null}, "structure": {"cell": {"a": 5.517, "b": 7.774, "c": 9.347, "alpha": 77.82, "beta": 72.68, "gamma": 86.57}, "sites": [["Cd", "1a", 0, 0, 0], ["Cd", "1h", 0.5, 0.5, 0.5], ["C", "2i", 0.0034, 0.5663, 0.7706], ["C", "2i", 0.2958, 0.7301, 0.773], ["O", "2i", 0.2233, 0.2657, 0.5339], ["O", "2i", 0.2565, 0.9476, 0.1593], ["O", "2i", 0.2935, 0.6954, 0.3517], ["O", "2i", 0.3324, 0.137, 0.8034], ["O", "2i", 0.4615, 0.6811, 0.0841], ["N", "2i", 0.0889, 0.3419, 0.1208], ["N", "2i", 0.0951, 0.7629, 0.8824], ["N", "2i", 0.2468, 0.6084, 0.7011], ["H", "2i", 0.0379, 0.2763, 0.5642], ["H", "2i", 0.1065, 0.5262, 0.2558], ["H", "2i", 0.2704, 0.3395, 0.044], ["H", "2i", 0.2574, 0.1924, 0.6247], ["H", "2i", 0.4762, 0.7953, 0.7444], ["S", "2i", 0.4203, 0.7976, 0.1941]], "relaxed_in": "r²SCAN+rVV10", "starting_structure": "a measured one from the Crystallography Open Database", "slab": {"atoms": 102, "thickness_A": 19.2, "surface_cell": {"a": 5.52, "b": 10.82, "gamma": 102.4}}}, "ground_state": {"method": "r²SCAN+rVV10", "program": "dft", "energy_above_hull_meV_per_atom": 146, "magnetic_order": "none"}, "notes_on_the_results": {"notes": ["More than 3.5 Å below the face, neighbouring atoms move 0.5 Å against each other as the slab relaxes, so it may no longer be a piece of this crystal. So its figures are unreliable, and none is given as a value."], "on_the_method": {"known_error": "None applies, since it gives no value."}}, "run_times": {"this_property": ["The learned potential PET-OMat, first guess at the structure, which DFT may not use (34 atoms): 17 s on 4 vCPUs (Intel Xeon).", "The learned potential PET-OMat, screening and relaxations of candidate slabs, 4 runs: from 3.7 min (at most 128 atoms, 1 face) to 10 min (at most 128 atoms, 12 faces) on 16 vCPUs (Intel Xeon), summing to 30 min.", "r²SCAN+rVV10 relaxation in a fixed cell, 6 runs (cell with vacuum): from 47 s (102 atoms, 6 k-points, 8 steps) to 2.5 min (204 atoms, 4 k-points, 7 steps) on 16 vCPUs, summing to 9.6 min.", "r²SCAN+rVV10 single point, 11 runs: from 7 s (34 atoms, 48 k-points) to 98 s (170 atoms, 9 k-points, cell with vacuum) on 16 vCPUs, summing to 6.1 min.", "r²SCAN+rVV10 single point with band energies, 5 runs: from 5 s (34 atoms, 16 k-points, bands at 1 k-point) to 2.8 min (170 atoms, 9 k-points, bands at 14 k-points, cell with vacuum) on 16 vCPUs, summing to 6.7 min.", "HSE06 single point with band energies (34 atoms, 16 k-points, bands at 2 k-points): 21 s on 16 vCPUs (AMD EPYC).", "HSE06 single point, 2 runs (cell with vacuum): 1.8 min (102 atoms, 4 k-points) and 1.8 min (136 atoms, 2 k-points) on 16 vCPUs (AMD EPYC).", "Together these used 15 vCPU-hours.", "These runs were for 3 cuts of its faces together."]}}